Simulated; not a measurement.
{"formula": "Zn3BeS4", "space_group": "P-43m", "property": "surface energy and band edges", "of": {"face": "(1 0 0)", "termination": "half a plane of Zn, with 2 S at 1.39 Å beneath it as cut"}, "method": {"name": "r²SCAN on a slab, with HSE06 for the band edges that are marked so", "program": "dft", "known_error": "In our tests on ten faces, ionisation energies were on average 0.4 eV off in HSE06 and 0.8 in r²SCAN, and up to 1.1 and 1.7 too low (MgO), and seven faces' affinities 0.3 and 0.4 eV off on average, and up to 0.9 and 1.2; the surface energy is untested."}, "notes": ["The cut leaves half of one plane on each side, and a face that ends in a whole plane can have very different values.", "The cut breaks 14.5 Zn–S (2.32 Å) bonds per nm², for the two new faces together.", "The slab is bare and stoichiometric. A learned potential (PET-OMat) chose its cut and starting positions, from which r²SCAN relaxed it, with its middle held. A reconstruction may have been missed.", "The remaining notes are on the crystal's structure and ground state.", "The gap in r²SCAN is typically 20 to 30% too narrow, by our tests."], "caution": "Some of these results are doubtful; see the notes after them.", "values": {"surface_energy_J_per_m2": 0.88, "ionisation_energy_eV": 5.82, "electron_affinity_eV": 2.43, "ionisation_energy_hse06_eV": 6.19, "electron_affinity_hse06_eV": 2.17, "gap_at_face_eV": 3.39, "tensile_surface_stress_averaged_over_directions_N_per_m": -0.4, "outer_atoms_move_out_from_slab_middle_A": {"Zn": -1.04}}, "structure": {"cell": {"a": 5.26}, "sites": [["Zn", "3c", 0, 0.5, 0.5], ["Be", "1a", 0, 0, 0], ["S", "4e", 0.2356, 0.2356, 0.2356]], "relaxed_in": "r²SCAN", "starting_structure": "a calculated one from the Alexandria database", "slab": {"atoms": 32, "thickness_A": 21.0, "surface_cell": {"a": 5.26, "b": 5.26, "gamma": 90.0}}}, "ground_state": {"method": "r²SCAN", "program": "dft", "energy_above_hull_meV_per_atom": 20, "magnetic_order": "none"}, "notes_on_the_results": {"notes": ["Relaxing moves Zn atoms by up to 1.0 Å, so the values are of a face that has rearranged, and may no longer end as it was cut."]}, "run_times": {"this_property": ["The learned potential PET-OMat, first guess at the structure, which DFT may not use (8 atoms): 9 s on 4 vCPUs (Intel Xeon).", "The learned potential PET-OMat, screening and relaxations of candidate slabs, 4 runs (at most 128 atoms): from 40 s (1 face) to 3.8 min (9 faces) on 16 vCPUs (AMD EPYC), summing to 6.9 min.", "r²SCAN single point, 11 runs: from 18 s (40 atoms, 12 k-points, cell with vacuum) to 12 min (112 atoms, 32 k-points, cell with vacuum) on 16 vCPUs (Intel Xeon), summing to 34 min.", "r²SCAN single point, 9 runs: from 8 s (8 atoms, 80 k-points) to 34 s (32 atoms, 16 k-points, cell with vacuum) on 4 vCPUs (Intel Xeon), summing to 2.8 min.", "r²SCAN relaxation in a fixed cell, 6 runs (cell with vacuum): from 9 s (32 atoms, 16 k-points, 2 steps) to 56 s (88 atoms, 4 k-points, 5 steps) on 16 vCPUs, summing to 2.5 min.", "r²SCAN single point with band energies, 3 runs (cell with vacuum): from 34 s (32 atoms, 16 k-points, bands at 20 k-points) to 3.5 min (88 atoms, 8 k-points, bands at 22 k-points) on 16 vCPUs (Intel Xeon), summing to 4.8 min.", "r²SCAN single point with band energies, 2 runs (8 atoms, bands at 1 k-point): 7 s (32 k-points) and 7 s (54 k-points) on 4 vCPUs (Intel Xeon).", "HSE06 single point (8 atoms, 32 k-points): 8 s on 16 vCPUs (AMD EPYC).", "HSE06 single point, 3 runs (cell with vacuum): from 31 s (24 atoms, 9 k-points) to 2.5 min (56 atoms, 3 k-points) on 16 vCPUs (Intel Xeon), summing to 3.9 min.", "Together these used 14 vCPU-hours.", "These runs were for 5 cuts of its faces together."]}}